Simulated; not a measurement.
{"formula": "Fe2Ni5Pd5", "space_group": "C2/m", "property": "electric field gradients and quadrupole couplings", "method": {"name": "r²SCAN", "program": "our DFT code", "known_error": "In our tests on 74 crystals, none a known magnet or with a U, 83 quadrupole couplings lay typically 10% from the measured ones, but small ones can be far off, and in four salts with nearly degenerate d orbitals Fe's Mössbauer splittings were mostly 1.6 to 3 times too large."}, "notes": ["The gradients are for atoms at rest. Vzz is the tensor's principal value of largest size. A coupling is the size of eQVzz/h, for the isotope's tabulated quadrupole moment Q (Stone, IAEA, INDC(NDS)-0833, 2021). A site's number counts its element's sites in the structure's order.", "The gradients are those of the magnetic state, whose order, uneven filling of the orbitals or slight distortion can give a site a gradient or an asymmetry that the structure's symmetry forbids. Where it makes a site's atoms differ, the largest is given. An NQR line leaves out the hyperfine field of that order, which would split it.", "The remaining notes are on the crystal's structure and ground state.", "r²SCAN puts the magnetic metals Cr, Fe and Co too low in energy beside many of their compounds, so one that has been made can seem unstable, most of all where that element is among its competing phases.", "r²SCAN can give a metal moments that are too large, or that the real one lacks, and can choose the wrong order."], "caution": "Some of these results are doubtful; see the notes after them.", "structure": {"cell": {"a": 11.116, "b": 3.669, "c": 8.364, "beta": 116.34}, "sites": [["Fe", "4i", 0.4144, 0, 0.7412], ["Ni", "2a", 0, 0, 0], ["Ni", "4i", 0.0728, 0, 0.7466], ["Ni", "4i", 0.1675, 0, 0.4987], ["Pd", "2d", 0, 0.5, 0.5], ["Pd", "4i", 0.2457, 0, 0.2551], ["Pd", "4i", 0.3436, 0, 0.0083]], "relaxed_in": "r²SCAN", "starting_structure": "a calculated one from the Alexandria database"}, "values": {"sites": {"Fe": {"Vzz_1e21_V_per_m2": -1.01, "asymmetry": 0.13}, "Ni1": {"Vzz_1e21_V_per_m2": -1.31, "asymmetry": 0.51, "Vzz_axis": "along b", "isotope": "61Ni", "quadrupole_coupling_size_MHz": 5.12, "highest_NQR_line_MHz": 2.67}, "Ni2": {"Vzz_1e21_V_per_m2": 2.51, "asymmetry": 0.27, "Vzz_axis": "at 80° to its shortest bond (to Fe)", "isotope": "61Ni", "quadrupole_coupling_size_MHz": 9.84, "highest_NQR_line_MHz": 4.98}, "Ni3": {"Vzz_1e21_V_per_m2": -2.22, "asymmetry": 0.36, "Vzz_axis": "at 37° to its shortest bond (to Ni)", "isotope": "61Ni", "quadrupole_coupling_size_MHz": 8.68, "highest_NQR_line_MHz": 4.43}, "Pd1": {"Vzz_1e21_V_per_m2": -1.92, "asymmetry": 0.0, "isotope": "105Pd", "quadrupole_coupling_size_MHz": 30.6, "highest_NQR_line_MHz": 9.17}, "Pd2": {"Vzz_1e21_V_per_m2": -2.27, "asymmetry": 0.26, "isotope": "105Pd", "quadrupole_coupling_size_MHz": 36.3, "highest_NQR_line_MHz": 10.7}, "Pd3": {"Vzz_1e21_V_per_m2": 1.02, "asymmetry": 0.2, "isotope": "105Pd", "quadrupole_coupling_size_MHz": 16.3, "highest_NQR_line_MHz": 4.86}}}, "ground_state": {"method": "r²SCAN", "program": "our DFT code", "energy_above_hull_meV_per_atom": 52, "magnetic_order": "ferromagnetic"}, "notes_on_the_results": {"notes": ["By Löwdin's projections, Ni1's d orbitals hold 8.77 electrons, and dxy + dx²−y² − (dxz + dyz)/2 − dz² is −0.04, with z along the axis of Vzz; Ni2's d orbitals hold 8.79 electrons, and dxy + dx²−y² − (dxz + dyz)/2 − dz² is +0.10, with z along the axis of Vzz; Ni3's d orbitals hold 8.81 electrons, and dxy + dx²−y² − (dxz + dyz)/2 − dz² is −0.08, with z along the axis of Vzz. These counts move charge from anions to cations, so they compare only between sites with like neighbours, and to about 0.03 electron. A positive imbalance makes Vzz more positive, but uneven p orbitals, which aren't counted, often outweigh it.", "The gradient at Pd1, Pd2 and Pd3 is what is left of large parts that cancel. In our repeats of gradients over 0.3 × 10²¹ V/m² that passed our other checks, our DFT code's and VASP's sizes differed by over a quarter at 3 of 36 sites of Pd and 12 of 55 of Pt.", "The gradient at Ni1, Ni2 and Ni3 is less sure than the known error says. In our repeats of gradients over 0.3 × 10²¹ V/m² that passed our other checks, our DFT code's and VASP's sizes differed by over a quarter at 17 of 48 sites of Ni and 12 of 44 of Ir, against 4% of all others.", "At Fe, Pd1, Pd2 and Pd3, a coarser mesh of k-points may change the gradient by up to a quarter, or by 0.04 × 10²¹ V/m² where it is small."]}, "run_times": {"this_property": ["Our DFT code, r²SCAN single point with electric field gradients, 2 runs (12 atoms, spin-polarised): 66 s (675 k-points) and 3.5 min (1,152 k-points) on 16 vCPUs.", "Our DFT code, r²SCAN single point (12 atoms, 675 k-points, spin-polarised): 70 s on 16 vCPUs (AMD EPYC).", "Together these used 93 vCPU-minutes."]}}